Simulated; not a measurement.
{"formula": "Y2PtSi3", "space_group": "Fmmm", "property": "optical response and colour of a metal", "method": {"name": "r²SCAN", "program": "dft", "known_error": "In our tests on 21 metals, its reflectance near 633 nm missed the measured one by 4 percentage points in the median, but by 19 to 28 in copper, TiN and AuAl₂, and in an earlier test by 38 in VN."}, "notes": ["The spectrum is that of independent particles, without local fields or spin–orbit coupling. The free electrons' damping isn't calculated, but taken as 0.1 eV. The transitions between bands are smeared by 0.1 eV, and their lifetimes, which would smooth peaks and dips, are left out.", "A reflectance is a flat surface's at normal incidence, and the colour is that of its mirror reflection in daylight. They and ε are means over polarisations. The film is free-standing and has that mean ε, and the sunlight is AM1.5G. The sphere is far smaller than the wavelength, and a value for a range is a mean over photon energy.", "The lowest plasmon is taken as the first energy at which ε₁ rises through zero with an ε₂ under 2, or under 5 if that zero is sharp. The strongest peak of energy loss can lie far higher. Over 8 eV ε₁ often grazes zero, so the plasmon can be many eV wide, and another zero could have counted. Its energy hasn't been tested against measurement."], "values": {"unscreened_plasma_energy_of_free_electrons_eV": 3.4, "least_unscreened_plasma_energy_over_polarisations_eV": 2.75, "polarisation_of_plasmon_and_onset": "along b", "lowest_plasmon_eV": 15.18, "interband_onset_eV": null, "reflectance_percent": {"450 nm": 47, "550 nm": 48, "633 nm": 47, "650 nm": 46}, "permittivity_at_633_nm": {"ε1": 10, "ε2": 20}, "interband_ε2": {"0.5 eV": 21, "0.75 eV": 17, "1 eV": 16, "1.25 eV": 13, "1.5 eV": 12, "2 eV": 20, "3 eV": 16, "5 eV": 8.0}, "colour_CIELAB": {"L*": 74, "a*": 0, "b*": 1, "C*": 1}, "sunlight_absorbed_by_an_opaque_piece_percent": 53, "daylight_through_a_10_nm_film_percent": 24, "width_of_hyperbolic_range_eV": 0.0, "absorption_of_a_small_sphere_in_water_um2_per_um3": {"400 to 700 nm": 12, "700 to 1350 nm": 6.1}, "mean_interband_ε2_from_800_to_2500_nm": 16}, "structure": {"cell": {"a": 8.089, "b": 8.248, "c": 14.034}, "sites": [["Y", "8f", 0.25, 0.25, 0.25], ["Y", "8h", 0, 0.2463, 0], ["Pt", "8i", 0, 0, 0.3331], ["Si", "8i", 0, 0, 0.1659], ["Si", "16n", 0.2499, 0, 0.0831]], "relaxed_in": "r²SCAN", "starting_structure": "a calculated one from the Alexandria database"}, "ground_state": {"method": "r²SCAN", "program": "dft", "energy_above_hull_meV_per_atom": 0, "magnetic_order": "none"}, "notes_on_the_results": {"notes": ["The free electrons' plasma energy is 3.40 eV (3.6 along a, 3.8 along b and 2.8 along c). The plasmon is given for light polarised along b, where the crystal conducts best. That polarisation's ε₁ first rises through zero at 0.89 eV, but with an ε₂ of 16 that is too damped to count as a plasmon. The lowest zero that is sharp, or has little loss, is the plasmon at 15.18 eV.", "Up to 8 eV, the mean ε₂ of the transitions between bands has a local peak of 20 at 2.0 eV. For light polarised along b, the ε₂ of the transitions between bands is already over 1 at 0.3 eV, the lowest energy that is looked at, so no onset is given. A clear window, in which it stays under 1 just above the plasmon, is looked for only where the plasmon lies under 5 eV.", "At 633 nm, by axis, ε is 15 + 24i along a, 8.2 + 8.7i along b and 8.5 + 28i along c. Depending on the polarisation, it reflects 52% along a, 34% along b and 56% along c, a contrast of 21 points by the unrounded values.", "The absorption of a small sphere of it in water has no strong, clear peak between 0.5 and 5 eV, but rises to 62 μm² per μm³ by 5 eV. The sphere's plasmon needs ε₁ near −3.5 and a small ε₂.", "From 3.92 eV to 6.84 eV, ε₁ is negative for one polarisation and positive for another, and that is the widest of several such stretches. But to count as hyperbolic it has to be larger in size than ε₂ in both, and no such range is 0.05 eV wide. Within that stretch it comes nearest at 6.24 eV, where ε is −2.1 + 8.3i along a, 1.9 + 6.7i along b and −2.6 + 8.3i along c."]}, "run_times": {"this_property": ["r²SCAN single point with independent-particle optics (12 atoms, 243 k-points, 151 bands, k·p interpolation between the k-points): 1.9 min on 4 vCPUs (AMD EPYC)."]}}